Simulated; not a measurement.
{"formula": "BaO", "space_group": "Fm-3m", "property": "vacancy", "of": {"defect": "O vacancy", "charge": 0}, "method": {"name": "r²SCAN supercell, relaxed in a fixed cell", "program": "dft", "known_error": "In 25 pure metals the vacancy's energy was 0.3 eV from the measured one on average and up to 1.1 eV off, and O's in twelve oxides 0.8 eV and up to 1.9; no alloy or metallic compound was checked, and of magnetic compounds only two oxides, whose O vacancies were 0.3 and 0.9 eV too high."}, "notes": ["It is in a supercell of 64 atoms that repeats every 11.1 Å.", "In the compound the chemical potential of O is at most its element's, and wherever it is lower, the vacancy costs less by as much.", "This functional tends to spread electrons that may really be localised, with a distortion and a deep level, and no starting structure was made to localise one.", "Only the neutral defect was calculated, though in a crystal with a gap a charged one may cost less.", "The remaining notes are on the crystal's structure and ground state.", "The gap in r²SCAN is typically 20 to 30% too narrow, by our tests."], "caution": "Some of these results are doubtful; see the notes after them.", "structure": {"cell": {"a": 5.544}, "sites": [["Ba", "4a", 0, 0, 0], ["O", "4b", 0.5, 0.5, 0.5]], "relaxed_in": "r²SCAN", "starting_structure": "a measured one from the Crystallography Open Database"}, "values": {"formation_energy_with_its_atom_put_in_its_element_eV": 5.82, "the_same_with_no_atom_moved_eV": 6.3, "element_as": "O₂ molecules", "change_of_net_moment_muB": null}, "ground_state": {"method": "r²SCAN", "program": "dft", "energy_above_hull_meV_per_atom": 0, "magnetic_order": "none"}, "notes_on_the_results": {"notes": ["Relaxing moves the nearest atoms: 6 Ba by 0.14 Å outwards on average.", "The crystal's gap in r²SCAN is 2.38 eV, and the vacancy leaves 1.0 electrons in it, about 1.7 eV above the valence band (from 1.4 to 1.8 eV in this cell), and 1.0 electrons in the conduction band or near it. Electrons or holes crowd the band of so small a cell, and an estimate of that, 0.15 eV, has been taken off the energy. Even so, the vacancy's energy can lie 0.5 eV from a lone one's.", "A learned potential (PET-OMat) gave DFT its first guess, and found no other low minimum by pushing the atoms around this vacancy.", "The net moment changed by 1.03 μB, which can't be trusted, since so small a cell shares the vacancy's electrons or holes between the two spins."]}, "run_times": {"this_property": ["The learned potential PET-OMat, relaxations of a supercell with a vacancy (63 atoms, 1 defect position): 27 s on 16 vCPUs (AMD EPYC).", "r²SCAN relaxation in a fixed cell, 3 runs (4 k-points, 3 steps): from 33 s (63 atoms) to 76 s (63 atoms, spin-polarised) on 16 vCPUs, summing to 2.6 min.", "r²SCAN single point, 5 runs: from 1 s (2 atoms, 128 k-points) to 2.0 min (63 atoms, 4 k-points, spin-polarised) on 4 vCPUs (AMD EPYC), summing to 4.2 min.", "r²SCAN single point (63 atoms, 3×3×3 k-mesh, spin-polarised): 40 s on 16 vCPUs (AMD EPYC).", "Together these used 76 vCPU-minutes.", "Its runs, timed or not, include those on the perfect crystal, but not any shared ones behind its element's energy."]}}